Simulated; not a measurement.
{"formula": "BaMnSi2S6", "space_group": "C2/c", "property": "orbital make-up of the electronic states", "method": {"name": "r²SCAN, with Löwdin's projections of the states", "program": "our DFT code", "known_error": "In our tests on 61 crystals, our DFT code and VASP agreed within 0.05 eV on a centre and 1 point on a share nine times in ten, but another choice of orbitals often changes a share by 10 to 60% of itself, and typically moves a centre by 0.1 eV, or by 0.3 for an early metal's d and 0.7 for a metal's p."}, "notes": ["Our DFT code projects the states on free atoms' orbitals, made orthogonal by Löwdin's method, and our own script averages over energy, so counts and shares are approximate.", "A shell's centre is the mean energy of the middle 80% of its filled states, over all its element's atoms, and its marks are the means around their 10% and 90% points. Its count includes its share of the bonds, so a formally empty shell has one too.", "Energies are from the valence-band top, and states are counted down to −12 eV, or −17 for Ba 5p, Si 3p and S 3p. A shell may have gaps between its marks, so its centre is a mean and needn't be a level. Weight in a distant band can pull a mark far out, and the centre too.", "The shares of the highest filled and the lowest empty state are means over any states that are degenerate with them. Those within 0.3 eV can differ, since a flatter band nearby can outweigh that state.", "The rest of the states lies in shells that aren't named, such as most elements' outer s, or in no orbital, as between the atoms. At the lowest empty state it is so large that the named shells are a poor description. Most metals' empty p shells aren't projected on, so their neighbours' counts and shares take in part of that weight.", "The empty d shell of Ba is projected on for the shares, and not for the counts.", "The d shell of Ba is wide enough to take in part of the neighbours' states, so its weight in the filled states can be too high.", "These states are calculated without spin–orbit coupling, which would split Ba 5p.", "The remaining notes are on the crystal's structure and ground state.", "r²SCAN can choose the wrong magnetic order, or give one to a crystal that really has none."], "caution": "The crystal's structure or ground state is in some doubt; see the notes after the results.", "structure": {"cell": {"a": 12.43, "b": 11.466, "c": 6.672, "beta": 107.33}, "sites": [["Ba", "4e", 0, 0.1928, 0.25], ["Mn", "4e", 0, 0.607, 0.25], ["Si", "8f", 0.2181, 0.0903, 0.7738], ["S", "8f", 0.1071, 0.4285, 0.1364], ["S", "8f", 0.1383, 0.0276, 0.0062], ["S", "8f", 0.1583, 0.2586, 0.696]], "relaxed_in": "r²SCAN", "starting_structure": "a calculated one from the Alexandria database"}, "values": {"filled_shells": {"Ba 5p": {"electrons_per_atom": 6.0, "centre_eV": -12.14, "lower_mark_eV": -13.1, "upper_mark_eV": -11.6}, "Mn 3d": {"electrons_per_atom": 5.3, "centre_eV": -2.55, "lower_mark_eV": -4.0, "upper_mark_eV": -0.7}, "Si 3p": {"electrons_per_atom": 2.2, "centre_eV": null, "lower_mark_eV": null, "upper_mark_eV": -2.7}, "S 3p": {"electrons_per_atom": 4.9, "centre_eV": -2.7, "lower_mark_eV": -5.9, "upper_mark_eV": -0.9}}, "shares_within_0.3_eV_of_the_valence_band_top_percent": {"S 3p": 65, "Mn 3d": 28, "Si 3p": 2, "Ba 5d": 1, "the rest": 5}, "shares_within_0.3_eV_of_the_conduction_band_bottom_percent": {"Mn 3d": 27, "S 3p": 18, "Si 3p": 13, "Ba 5d": 5, "the rest": 36}, "shares_of_the_highest_filled_state_percent": {"S 3p": 66, "Mn 3d": 27, "Ba 5d": 2, "Si 3p": 1, "the rest": 4}, "shares_of_the_lowest_empty_state_percent": {"S 3p": 22, "Si 3p": 17, "Mn 3d": 15, "Ba 5d": 3, "the rest": 43}}, "ground_state": {"method": "r²SCAN", "program": "our DFT code", "energy_above_hull_meV_per_atom": 73, "magnetic_order": "antiferromagnetic"}, "notes_on_the_results": {"notes": ["Part of Si 3p lies far down, among the s bands, which pull its lower mark down to −13.3 eV, and can pull its centre too, which comes out at −7.16 eV, so neither is given as a value.", "The highest energy at which Ba 5p holds most of the states is −11.60 eV, and the next band begins 3.05 eV above that.", "The remaining notes are on the crystal's structure and ground state.", "Without a U, the gap in r²SCAN of a compound with moments on an open d shell can be several times too narrow."]}, "run_times": {"this_property": ["Our DFT code, r²SCAN single point with density of states, 2 runs (40 atoms, 36 k-points, 225-point k-mesh for the density of states, spin-polarised): 3.0 to 3.1 min each on 16 vCPUs (AMD EPYC).", "Of these, the runs added for the analysis of the shells (methods run: r²SCAN) used 50 vCPU-minutes.", "Of these, the runs added for the analysis of the band edges (methods run: r²SCAN) used 47 vCPU-minutes.", "A calculation may also rest on runs that weren't added for it."]}}